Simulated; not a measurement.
{"formula": "Y2IrGa8", "space_group": "P4/mmm", "property": "orbital make-up of the electronic states", "method": {"name": "r²SCAN, with Löwdin's projections of the states", "program": "our DFT code", "known_error": "In our tests on 61 crystals, our DFT code and VASP agreed within 0.05 eV on a centre and 1 point on a share nine times in ten, but another choice of orbitals often changes a share by 10 to 60% of itself, and typically moves a centre by 0.1 eV, or by 0.3 for an early metal's d and 0.7 for a metal's p."}, "notes": ["Our DFT code projects the states on free atoms' orbitals, made orthogonal by Löwdin's method, and our own script averages over energy, so counts and shares are approximate.", "A shell's centre is the mean energy of the middle 80% of its filled states, over all its element's atoms, and its marks are the means around their 10% and 90% points. Its count includes its share of the bonds, so a formally empty shell has one too.", "Energies are from the Fermi level, and states are counted down to −12 eV, or −17 for Y 4d, Ga 4s and Ga 4p. A shell may have gaps between its marks, so its centre is a mean and needn't be a level. Weight in a distant band can pull a mark far out, and the centre too.", "Densities of states are of both spins, and are converged to about 5%, except beside narrow peaks and in dips. Those at the Fermi level are averaged over about 0.1 eV, so beside a steep edge they take in its tail.", "The rest of the states lies in shells that aren't named, such as most elements' outer s, or in no orbital, as between the atoms. Most metals' empty p shells aren't projected on, so their neighbours' counts and shares take in part of that weight.", "The d shell of Y is wide enough to take in part of the neighbours' states, so its weight in the filled states and at the Fermi level can be too high.", "These states are calculated without spin–orbit coupling, which would split Ir 5d."], "structure": {"cell": {"a": 4.289, "c": 11.06}, "sites": [["Y", "2g", 0, 0, 0.3083], ["Ir", "1a", 0, 0, 0], ["Ga", "2e", 0, 0.5, 0.5], ["Ga", "2h", 0.5, 0.5, 0.3032], ["Ga", "4i", 0, 0.5, 0.1221]], "relaxed_in": "r²SCAN", "starting_structure": "a calculated one from the Open Quantum Materials Database"}, "values": {"filled_shells": {"Y 4d": {"electrons_per_atom": 2.4, "centre_eV": -2.87, "lower_mark_eV": -7.0, "upper_mark_eV": -0.6}, "Ir 5d": {"electrons_per_atom": 8.0, "centre_eV": -3.46, "lower_mark_eV": -5.8, "upper_mark_eV": -1.5}, "Ga 4s": {"electrons_per_atom": 1.1, "centre_eV": -6.49, "lower_mark_eV": -9.5, "upper_mark_eV": -2.6}, "Ga 4p": {"electrons_per_atom": 1.9, "centre_eV": -3.59, "lower_mark_eV": -8.2, "upper_mark_eV": -0.9}}, "states_at_the_fermi_level_per_eV_per_atom": 0.34, "mean_states_per_eV_per_atom_in_ranges_from_the_fermi_level": {"−1.5 to 0 eV": 0.36, "−0.3 to 0 eV": 0.3, "0 to 0.3 eV": 0.33, "0 to 1.5 eV": 0.35}, "shares_at_the_fermi_level_percent": {"Ga 4p": 50, "Y 4d": 21, "Ga 4s": 17, "Ir 5d": 9, "the rest": 3}, "states_at_the_fermi_level_per_eV_per_atom_of_its_element": {"Y 4d": 0.4, "Ir 5d": 0.32, "Ga 4s": 0.08, "Ga 4p": 0.23}}, "ground_state": {"method": "r²SCAN", "program": "our DFT code", "energy_above_hull_meV_per_atom": 34, "magnetic_order": "none"}, "notes_on_the_results": {"notes": ["Within 1.5 eV of the Fermi level the density of states, per eV and atom and averaged over about 0.1 eV, is highest (0.53) at the lower end of that range. Within 1.5 eV of the Fermi level it is lowest (0.27) at −0.30 eV."]}, "run_times": {"this_property": ["Our DFT code, r²SCAN single point with density of states (11 atoms, 256 k-points, 1,350-point k-mesh for the density of states): 17 s on 16 vCPUs (AMD EPYC)."]}}